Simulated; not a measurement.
{"formula": "C13H11NNiO6", "space_group": "P-1", "property": "relaxed structure and formation energy", "method": {"name": "r²SCAN+rVV10", "program": "dft", "known_error": "On molecular and organic crystals with hydrogen in our tests, none with a Hubbard U, it put 14 formation energies 0.1 eV per atom below their measured enthalpies, and made volumes 5% too small, on average. Its competing phases and elements may have used any of our builds. Put on one zero, their energies agreed within 0.13 meV per atom in nine of ten, but about one magnetic run in fifty ended in another state."}, "notes": ["The hull is built from a list of measured and predicted phases of these elements, in the same method. Most of those were relaxed by a learned potential and then loosely by DFT, which in a few left the potential's cell as it was.", "In our tests the cohesive energies of 22 transition metals missed by 0.4 eV per atom on average, and a compound carries its elements' errors in proportion.", "The formation energy leaves out zero-point energy, which matters with so much hydrogen.", "An organic compound can lie far above the hull and still keep, since its bonds change only over high barriers.", "The groups are judged by their atoms' distances, and leave out bonds to metals.", "A label such as H1 counts that element's sites, in the structure's order.", "The formation energy is relative to N₂ molecules, H₂ molecules, ferromagnetic fcc Ni, graphite and O₂ molecules.", "Our list of phases has no other structure of this formula, so none was compared.", "Without a U, the gap in r²SCAN+rVV10 of a compound with moments on an open d shell can be several times too narrow.", "r²SCAN+rVV10 can choose the wrong magnetic order, or give one to a crystal that really has none."], "values": {"formation_energy_eV_per_atom": -0.442, "energy_above_hull_meV_per_atom": 163, "cohesive_energy_eV_per_atom": 5.21, "band_gap_eV": 2.63, "gap_is_direct": true, "least_direct_gap_eV": 2.63, "density_g_per_cm3": 1.88, "volume_Å3_per_atom": 9.28, "magnetic_order": "antiferromagnetic", "kind_of_order_is_decided_in_this_method": true, "net_moment_μB_per_formula_unit": 0.0, "covalent_groups_of_non_metals_per_formula_unit": {"C13H7NO4": 1, "H2O": 2}, "dimensions_of_bonding": 2, "is_polar": false, "nearest_neighbours_Å": {"H–O": 0.96, "H–C": 1.08, "C–O": 1.26, "N–C": 1.33, "C–C": 1.38, "Ni–O": 2.03}, "neighbours": {"N": "2 C at 1.33 and 1.34 Å (119° apart) and 1 Ni at 2.04 Å", "H1, H2, H5, H6, H7, H8 and H11": "1 C at 1.08 to 1.09 Å", "H3": "1 O at 0.96 Å", "H4": "1 O at 0.97 Å, facing 1 O at 2.03 Å (O–H···O 124°)", "H9 and H10": "1 O at 0.99 Å, facing 1 O at 1.67 to 1.68 Å (O–H···O 157 to 173°)", "Ni": "5 O at 2.03 to 2.09 Å and 1 N at 2.04 Å [NiO₅N octahedron, angles 85 to 95°]", "C1, C2, C7, C9 and C12": "1 H at 1.08 to 1.09 Å and 2 C at 1.38 to 1.40 Å (C–C–C 119 to 121°)", "C3 and C5": "1 H at 1.08 Å, 1 N at 1.33 to 1.34 Å and 1 C at 1.39 Å (N–C–C 122 to 123°)", "C4 and C10": "2 O at 1.26 to 1.27 Å (125° apart) and 1 C at 1.50 Å", "C6, C8, C11 and C13": "3 C at 1.39 to 1.50 Å", "O1, O2 and O3": "1 C at 1.26 Å and 1 Ni at 2.03 to 2.09 Å (C–O–Ni 121 to 128°)", "O4 and O5": "2 H at 0.96 to 0.99 Å (107 to 111° apart) and 1 Ni at 2.06 to 2.07 Å", "O6": "1 C at 1.27 Å"}, "lowest_mixture_of_other_formulas": [{"formula": "C", "share_of_atoms": 0.391}, {"formula": "(NH4)2CO3·H2O", "space_group": "Pnma", "share_of_atoms": 0.266, "formation_energy_eV_per_atom": -0.855, "structure_is_from": "OQMD"}, {"formula": "H2O", "space_group": "R-3", "share_of_atoms": 0.188, "formation_energy_eV_per_atom": -1.067, "structure_is_from": "the Materials Project"}, {"formula": "Ni(OH)2", "space_group": "Cm", "share_of_atoms": 0.156, "formation_energy_eV_per_atom": -1.135, "structure_is_from": "OQMD"}], "energy_above_that_mixture_meV_per_atom": 163}, "structure": {"cell": {"a": 6.955, "b": 9.358, "c": 10.19, "alpha": 111.49, "beta": 101.48, "gamma": 95.69}, "sites": [["N", "2i", 0.0016, 0.1838, 0.4177], ["H", "2i", 0.0716, 0.5538, 0.7683], ["H", "2i", 0.0812, 0.4015, 0.964], ["H", "2i", 0.153, 0.822, 0.295], ["H", "2i", 0.2358, 0.9101, 0.9687], ["H", "2i", 0.2664, 0.5684, 0.4039], ["H", "2i", 0.2599, 0.6719, 0.0256], ["H", "2i", 0.2996, 0.8112, 0.6255], ["H", "2i", 0.302, 0.188, 0.4823], ["H", "2i", 0.3112, 0.9131, 0.2486], ["H", "2i", 0.3655, 0.9664, 0.8755], ["H", "2i", 0.4595, 0.6485, 0.7192], ["Ni", "2i", 0.0153, 0.9852, 0.7824], ["C", "2i", 0.0509, 0.4483, 0.671], ["C", "2i", 0.1366, 0.6191, 0.4249], ["C", "2i", 0.1559, 0.7528, 0.549], ["C", "2i", 0.1655, 0.2134, 0.0972], ["C", "2i", 0.1803, 0.2458, 0.5121], ["C", "2i", 0.2121, 0.3757, 0.6424], ["C", "2i", 0.2201, 0.4518, 0.0474], ["C", "2i", 0.2957, 0.3632, 0.1221], ["C", "2i", 0.3206, 0.6006, 0.0808], ["C", "2i", 0.39, 0.182, 0.7991], ["C", "2i", 0.4111, 0.4318, 0.7469], ["C", "2i", 0.4808, 0.4214, 0.2238], ["C", "2i", 0.4949, 0.339, 0.8167], ["O", "2i", 0.0206, 0.1562, 0.9848], ["O", "2i", 0.2024, 0.1598, 0.1947], ["O", "2i", 0.2024, 0.1515, 0.7607], ["O", "2i", 0.2105, 0.9255, 0.3068], ["O", "2i", 0.2449, 0.8974, 0.8714], ["O", "2i", 0.4995, 0.0924, 0.8302]], "relaxed_in": "r²SCAN+rVV10", "before_relaxation": {"source": "a measured one from the Crystallography Open Database", "space_group": "P-1", "cell": {"a": 7.067, "b": 9.524, "c": 10.463, "alpha": 111.73, "beta": 101.49, "gamma": 96.87}, "sites": [["N", "2i", 0.0055, 0.1846, 0.4153], ["H", "2i", 0.0727, 0.5242, 0.7537], ["H", "2i", 0.1034, 0.4111, 0.981], ["H", "2i", 0.1629, 0.8466, 0.3015], ["H", "2i", 0.2327, 0.9047, 0.9538], ["H", "2i", 0.2385, 0.5862, 0.4095], ["H", "2i", 0.2716, 0.6573, 0.0366], ["H", "2i", 0.2717, 0.8008, 0.6137], ["H", "2i", 0.2892, 0.2027, 0.4893], ["H", "2i", 0.3027, 0.9222, 0.2614], ["H", "2i", 0.345, 0.965, 0.884], ["H", "2i", 0.4712, 0.6284, 0.725], ["Ni", "2i", 0.0147, 0.9851, 0.7866], ["C", "2i", 0.0558, 0.4368, 0.6703], ["C", "2i", 0.1293, 0.628, 0.4275], ["C", "2i", 0.147, 0.7549, 0.5508], ["C", "2i", 0.1651, 0.2166, 0.0986], ["C", "2i", 0.1824, 0.2457, 0.5113], ["C", "2i", 0.2142, 0.3694, 0.6416], ["C", "2i", 0.2221, 0.4527, 0.0518], ["C", "2i", 0.2948, 0.3676, 0.1253], ["C", "2i", 0.3253, 0.5994, 0.0834], ["C", "2i", 0.3861, 0.1813, 0.7985], ["C", "2i", 0.4115, 0.4263, 0.7458], ["C", "2i", 0.4787, 0.4287, 0.226], ["C", "2i", 0.4923, 0.3378, 0.8164], ["O", "2i", 0.0246, 0.157, 0.9866], ["O", "2i", 0.1989, 0.1651, 0.1934], ["O", "2i", 0.2011, 0.1503, 0.763], ["O", "2i", 0.2101, 0.9318, 0.3019], ["O", "2i", 0.2415, 0.9006, 0.8729], ["O", "2i", 0.493, 0.0941, 0.8268]]}}, "measured": ["Measured at an unlisted temperature: a = 7.067 Å, b = 9.524 Å, c = 10.463 Å, α = 111.73°, β = 101.49° and γ = 96.87° (Liu et al., Crystal Growth & Design, 2014; COD 4510178). The relaxed volume is 5.2% smaller. In the measured cell, the relaxed fractional coordinates put every atom but H within 0.12 Å of its measured place, and every H within 0.28 Å. A measured place of H is often rough, above all where it was found with X-rays, which hardly see H and put it too near the atom that it is bonded to."], "notes_on_the_results": {"notes": ["DFT reaches this structure both by itself and after a learned potential has taken the relaxation's first steps. No distortion of lower symmetry was looked for, except any that an order of spins or orbitals brings, so the crystal may be unstable against one.", "Its volume ends 5% smaller than in the measured structure from which it began. The calculation leaves out thermal and zero-point expansion.", "The strongest bonds, judged by their lengths, form layers, and the shortest contact between those is H–O at 1.67 Å. Between atoms other than H it is O–O at 2.66 Å.", "The band gap is direct, at a point near k = (0.01, 0.26, −0.26). The valence bands are as high at a point near k = (0.13, 0.19, −0.36), to within 0.01 eV. The conduction bands are as low at Γ, to within 0.01 eV. Here k is in the reciprocal axes of the conventional cell."]}, "run_times": {"relaxation_and_ground_state": ["The learned potential PET-OMat, first guess at the structure, which DFT may not use (64 atoms): 68 s on 4 vCPUs (AMD EPYC).", "r²SCAN+rVV10 single point, 24 runs: from 7 s (64 atoms, 12 k-points, light settings) to 19 s (128 atoms, 6 k-points, spin-polarised, light settings) on 16 vCPUs (AMD EPYC), summing to 5.8 min.", "r²SCAN+rVV10 relaxation, 5 runs (64 atoms, spin-polarised): from 26 s (16 k-points, 2 steps) to 3.7 min (80 k-points, 7 steps) on 16 vCPUs (AMD EPYC), summing to 6.6 min.", "r²SCAN+rVV10 single point with band energies, 2 runs (64 atoms, 80 k-points, spin-polarised): 2.0 min (bands at 45 k-points) and 2.7 min (bands at 76 k-points) on 16 vCPUs (AMD EPYC).", "Together these used 4.6 vCPU-hours."]}}